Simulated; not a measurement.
{"formula": "Rh8Ir", "space_group": "I4/mmm", "property": "Mössbauer parameters", "of": {"nucleus": "193Ir"}, "method": {"name": "r²SCAN", "program": "dft", "known_error": "These runs use's own PAW data, which differ from the ground state's."}, "notes": ["Spin–orbit coupling is left out, which can move the gradients at and beside Ir. In our tests it moved some heavy elements' by next to nothing, and Bi's in Bi₂Se₃ by over half."], "structure": {"cell": {"a": 8.07, "c": 3.806}, "sites": [["Rh", "8h", 0.3347, 0.3347, 0], ["Rh", "8i", 0.3327, 0, 0], ["Ir", "2a", 0, 0, 0]], "relaxed_in": "r²SCAN", "starting_structure": "a calculated one from the Open Quantum Materials Database"}, "values": {"sites": {"Ir": {"isomer_shift_mm_per_s": 0.79, "quadrupole_splitting_mm_per_s": 0.08, "Vzz_1e21_V_per_m2": 0.5, "asymmetry": 0, "Vzz_axis": "along c"}}}, "ground_state": {"method": "r²SCAN", "program": "dft", "energy_above_hull_meV_per_atom": 0, "magnetic_order": "none"}, "notes_on_the_results": {"notes": ["The parameters are for atoms at rest. Velocities are for the γ ray of 73 keV. The splitting has the sign of eQVzz, for the ground level's tabulated quadrupole moment Q of +751 mb (Stone, IAEA, INDC(NDS)-0833, 2021).", "By Löwdin's projections in the DFT code, Ir's d orbitals hold 7.79 electrons, and dxy + dx²−y² − (dxz + dyz)/2 − dz² is 0.00, with z along the axis of Vzz. These counts move charge from anions to cations, so they compare only between sites with like neighbours, and to about 0.03 electron. A positive imbalance makes Vzz more positive, but uneven p orbitals, which aren't counted, often outweigh it.", "The isomer shift is against Ir metal, from the density at the nucleus by a straight line that is fitted to the measured shifts of 7 sites. So few sites make the known error itself unsure, and five of them are complex ions, which we calculated in salts of our own choice."]}, "run_times": {"this_property": ["r²SCAN single point with electric field gradients (9 atoms, 3,000 k-points): 89 s on 4 vCPUs (Intel Xeon).", "r²SCAN single point with electric field gradients on a coarser k-mesh as a check (9 atoms, 1,536 k-points): 70 s on 4 vCPUs (Intel Xeon).", "r²SCAN single point (9 atoms, 648 k-points): 25 s on 4 vCPUs (AMD EPYC).", "Together these used 12 vCPU-minutes."]}}